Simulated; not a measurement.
{"formula": "SrCuScSe2S", "space_group": "Cmcm", "property": "point defect", "of": {"defect": "Sr vacancy"}, "method": {"name": "DD-RSH-CAM supercell at one k-point, with the atoms held where r²SCAN left them after a search in PBEsol, and corrected for its size", "program": "VASP 6.6.1, with our DFT code for the band gap and the permittivities, and pydefect 0.10.1 for the correction"}, "notes": ["Charges from +2 to −2 were calculated, in a supercell of 60 atoms whose images lie 9.9 Å apart. There, at one mean-value k-point, away from Γ, VASP relaxed 19 defect structures with PBEsol, and then, with r²SCAN, the best at each charge that the defect held. A relaxation stops, often at its first step in the second functional, once it is predicted to gain under 4 meV more in the first or 8 meV in the second, and that gain is counted. One that runs out of steps may have up to 50 meV left. The size correction (after Kumagai and Oba) uses a static permittivity of 14 to 21 by axis.", "At a charge of 0 or above, the vacancy's holes can bond the anions around it in many ways. So further starting structures brought those anions together, or moved one towards the empty site. The most promising new structures, if any, were also relaxed in r²SCAN, and count where it finds them clearly lower. A still lower one isn't ruled out.", "The remaining notes are on the crystal's structure and ground state.", "r²SCAN puts Cu's and Ag's filled d levels too high, so such a compound's gap is typically 0.6 to 1.1 eV too narrow, and can close."], "structure": {"cell": {"a": 3.935, "b": 13.292, "c": 9.914}, "sites": [["Sr", "4c", 0, 0.2606, 0.25], ["Cu", "4c", 0, 0.5253, 0.25], ["Sc", "4a", 0, 0, 0], ["Se", "8f", 0, 0.3635, 0.5564], ["S", "4c", 0, 0.9319, 0.25]], "relaxed_in": "r²SCAN", "starting_structure": "a calculated one from the Open Quantum Materials Database"}, "values": {"host_band_gap_eV": 2.02, "stable_charges": [0, -1, -2], "further_charges_may_be_stable": true, "transition_levels": [{"charges": "0/-1", "above_valence_band_eV": null, "below_conduction_band_eV": null}, {"charges": "-1/-2", "above_valence_band_eV": 0.4, "below_conduction_band_eV": 1.62}]}, "ground_state": {"method": "r²SCAN", "program": "our DFT code", "energy_above_hull_meV_per_atom": 0, "magnetic_order": "none"}, "notes_on_the_results": {"notes": ["VASP then ran DD-RSH-CAM on three of the defect's structures and on the perfect cell, with the atoms held. Those are the states that were stable in r²SCAN or might become so, and the hybrid hasn't tested any other charge. The valence-band top is the perfect cell's highest level, moved by r²SCAN's step from its k-point to the true top, and the gap of 2.0 eV is DD-RSH-CAM's by our DFT code. DD-RSH-CAM's share of exact exchange falls from 100% at short range to 13% at long range, which is the inverse of the crystal's electronic permittivity, and is half way between at 0.4 Å. In our tests DD-RSH-CAM gives Cu₂O its measured gap, but makes those of CuCl, CuBr and CuI 0.5 to 0.8 eV too wide.", "As the Fermi level rises through the gap, the defect's charge goes from 0 to −1, then −2. (0/−1) isn't settled: at a charge of 0, a further hole may well be held like the one before it, but this method can't show by how much. (−1/−2) lies 0.40 eV above the valence-band top and 1.62 eV below the conduction-band bottom. It isn't known whether the defect can turn positive.", "Counting from the valence-band top, the study from r²SCAN's energies, in HSE06's gap of 1.6 eV, has (0/−1) not settled; (−1/−2) at 0.15 eV. That puts (−1/−2) 1.47 eV below HSE06's conduction-band bottom. That study's energy at a charge of −1 isn't plain r²SCAN's, whose self-interaction tends to spread a carrier. The trapped hole's energy is taken from its orbital, as calculated in the same structure without that carrier.", "At a charge of −2, its 2 nearest S (at first 3.01 Å away) move about 0.05 Å outwards, its 6 nearest Se (at first 3.21 to 3.33 Å away) move about 0.05 Å outwards, and its nearest Cu (at first 3.52 Å away) moves by under 0.05 Å on average. At a charge of −1, with one unpaired electron and 77% of the atoms' spin on one Cu, its 2 nearest S (at first 3.01 Å away) move by under 0.05 Å on average, its 6 nearest Se (at first 3.21 to 3.33 Å away) move about 0.1 Å outwards, and its nearest Cu (at first 3.52 Å away) moves by under 0.05 Å on average."], "on_the_method": {"known_error": "This sort of defect wasn't checked systematically, but donors' levels deeper than 0.1 eV were 0.4 eV from measured ones on average, and anion vacancies' 0.2 eV."}}, "run_times": {"this_property": ["Our DFT code, r²SCAN DFPT permittivity and Born charges with their ground state (12 atoms, 96 k-points, further k-points of its own for the field's response): 36 s on 16 vCPUs (AMD EPYC).", "Our DFT code, RPA@r²SCAN dielectric matrix at one q-point with its ground state (12 atoms, 3 k-points, 1,082 empty bands, 150 eV screening cutoff): 28 s on 16 vCPUs (Intel Xeon).", "Our DFT code, DD-RSH-CAM single point (12 atoms, 81 k-points): 5.1 min on 16 vCPUs (Intel Xeon).", "Our DFT code, DD-RSH-CAM's screened stand-in single point with band energies (12 atoms, 81 k-points, bands at 1 k-point): 2.9 min on 16 vCPUs (Intel Xeon).", "Our DFT code, r²SCAN single point (12 atoms, 48 k-points): 14 s on 4 vCPUs (Intel Xeon).", "Our DFT code, HSE06 single point with band energies (12 atoms, 81 k-points, bands at 1 k-point): 94 s on 16 vCPUs (AMD EPYC).", "Our DFT code, r²SCAN single point with band energies (12 atoms, 96 k-points, bands at 4 k-points): 33 s on 4 vCPUs (Intel Xeon).", "Our DFT code, r²SCAN DFPT Γ-point phonons, permittivity and Born charges with their ground state (12 atoms, 96 k-points, further k-points of its own for the field's response): 53 s on 16 vCPUs (AMD EPYC).", "pydefect, finite-size charge corrections, 15 runs: 2 to 5 s each on 4 vCPUs (AMD EPYC), summing to 43 s.", "Its runs, timed or not, include those on the perfect crystal, and the semilocal search for the defect's structures."]}}